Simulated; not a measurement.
{"formula": "CuGa6Sb7Te8Cl24", "space_group": "P-1", "property": "orbital make-up of the electronic states", "method": {"name": "r²SCAN+rVV10, with Löwdin's projections of the states", "program": "our DFT code", "known_error": "In our tests on 61 crystals, our DFT code and VASP agreed within 0.05 eV on a centre and 1 point on a share nine times in ten, but another choice of orbitals often changes a share by 10 to 60% of itself, and typically moves a centre by 0.1 eV, or by 0.3 for an early metal's d and 0.7 for a metal's p."}, "notes": ["Our DFT code projects the states on free atoms' orbitals, made orthogonal by Löwdin's method, and our own script averages over energy, so counts and shares are approximate.", "A shell's centre is the mean energy of the middle 80% of its filled states, over all its element's atoms, and its marks are the means around their 10% and 90% points. Its count includes its share of the bonds, so a formally empty shell has one too.", "The shares of the highest filled and the lowest empty state are means over any states that are degenerate with them. Those within 0.3 eV can differ, since a flatter band nearby can outweigh that state.", "The rest of the states lies in shells that aren't named, such as most elements' outer s, or in no orbital, as between the atoms. Most metals' empty p shells aren't projected on, so their neighbours' counts and shares take in part of that weight.", "These states are calculated without spin–orbit coupling, which would split Sb 5p and Te 5p.", "The remaining notes are on the crystal's structure and ground state.", "r²SCAN+rVV10 puts Cu's and Ag's filled d levels too high, so such a compound's gap is typically 1 to 2 eV too narrow, and can close.", "With spin–orbit coupling a gap in r²SCAN+rVV10 is usually too narrow, so it needn't be nearer the real one than the gap without."], "caution": "The crystal's structure or ground state is in some doubt; see the notes after the results.", "values": {"filled_shells": {"Cu 3d": {"electrons_per_atom": 9.8, "centre_eV": -0.47, "lower_mark_eV": -1.9, "upper_mark_eV": -0.1}, "Ga 4s": {"electrons_per_atom": 0.9, "centre_eV": -9.46, "lower_mark_eV": -16.3, "upper_mark_eV": -6.7}, "Ga 4p": {"electrons_per_atom": 1.5, "centre_eV": null, "lower_mark_eV": null, "upper_mark_eV": -3.7}, "Sb 5s": {"electrons_per_atom": 1.9, "centre_eV": -8.59, "lower_mark_eV": -12.2, "upper_mark_eV": -2.5}, "Sb 5p": {"electrons_per_atom": 2.6, "centre_eV": null, "lower_mark_eV": null, "upper_mark_eV": -1.1}, "Te 5s": {"electrons_per_atom": 1.9, "centre_eV": -10.86, "lower_mark_eV": -12.6, "upper_mark_eV": -6.4}, "Te 5p": {"electrons_per_atom": 4.0, "centre_eV": -2.42, "lower_mark_eV": -6.0, "upper_mark_eV": -0.8}, "Cl 3p": {"electrons_per_atom": 5.4, "centre_eV": -3.2, "lower_mark_eV": -5.3, "upper_mark_eV": -2.0}}, "shares_within_0.3_eV_of_the_valence_band_top_percent": {"Cu 3d": 68, "Cl 3p": 15, "Te 5p": 6, "Sb 5s": 1, "Sb 5p": 1, "the rest": 9}, "shares_within_0.3_eV_of_the_conduction_band_bottom_percent": {"Sb 5p": 62, "Te 5p": 22, "Cl 3p": 6, "Te 5s": 3, "Sb 5s": 1, "Ga 4s": 1, "Ga 4p": 1, "the rest": 5}, "shares_of_the_highest_filled_state_percent": {"Cu 3d": 65, "Cl 3p": 16, "Te 5p": 9, "Sb 5s": 2, "the rest": 8}, "shares_of_the_lowest_empty_state_percent": {"Sb 5p": 62, "Te 5p": 21, "Cl 3p": 5, "Te 5s": 3, "Sb 5s": 1, "Ga 4s": 1, "Ga 4p": 1, "the rest": 5}}, "structure": {"cell": {"a": 11.68, "b": 11.967, "c": 12.315, "alpha": 112.16, "beta": 111.46, "gamma": 100.39}, "sites": [["Cu", "1a", 0, 0, 0], ["Ga", "2i", 0.0235, 0.7119, 0.798], ["Ga", "2i", 0.0807, 0.7833, 0.3932], ["Ga", "2i", 0.3762, 0.1659, 0.2416], ["Sb", "1e", 0.5, 0.5, 0], ["Sb", "2i", 0.2914, 0.1942, 0.6329], ["Sb", "2i", 0.352, 0.7761, 0.0945], ["Sb", "2i", 0.3564, 0.5377, 0.2573], ["Te", "2i", 0.2387, 0.5013, 0.9903], ["Te", "2i", 0.3922, 0.209, 0.8902], ["Te", "2i", 0.3925, 0.4688, 0.7223], ["Te", "2i", 0.4639, 0.8162, 0.3667], ["Cl", "2i", 0.0224, 0.1058, 0.6825], ["Cl", "2i", 0.0301, 0.7047, 0.9746], ["Cl", "2i", 0.0402, 0.325, 0.5562], ["Cl", "2i", 0.0515, 0.9184, 0.8433], ["Cl", "2i", 0.1197, 0.6537, 0.2412], ["Cl", "2i", 0.1593, 0.4199, 0.3799], ["Cl", "2i", 0.2019, 0.6889, 0.7877], ["Cl", "2i", 0.2432, 0.2273, 0.1161], ["Cl", "2i", 0.2748, 0.9104, 0.5696], ["Cl", "2i", 0.2656, 0.0333, 0.2814], ["Cl", "2i", 0.4836, 0.6554, 0.5734], ["Cl", "2i", 0.4754, 0.0737, 0.1365]], "relaxed_in": "r²SCAN+rVV10", "starting_structure": "a calculated one from the Materials Project"}, "ground_state": {"method": "r²SCAN+rVV10", "program": "our DFT code", "energy_above_hull_meV_per_atom": 0, "magnetic_order": "none"}, "notes_on_the_results": {"notes": ["Part of Ga 4p lies far down, among the s bands, which pull its lower mark down to −16.3 eV, and can pull its centre too, which comes out at −8.65 eV, so neither is given as a value.", "Part of Sb 5p lies far down, among the s bands, which pull its lower mark down to −8.9 eV, and can pull its centre too, which comes out at −3.37 eV, so neither is given as a value.", "Energies are from the valence-band top, and states are counted down to −12 eV, or −17 for Ga 4s, Ga 4p, Sb 5s, Sb 5p, Te 5s, Te 5p and Cl 3p. A shell may have gaps between its marks, so its centre is a mean and needn't be a level. Weight in a distant band can pull a mark far out, and the centre too.", "The remaining notes are on the crystal's structure and ground state.", "The ground state's band edges weren't searched for again with spin–orbit coupling, so its gap with that may be too wide."]}, "run_times": {"this_property": ["Our DFT code, r²SCAN+rVV10 single point with density of states (46 atoms, 3×3×3 k-mesh, 6×6×6 k-mesh for the density of states): 14 min on 16 vCPUs (Intel Xeon)."]}}